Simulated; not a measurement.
{"subject": "A step of wet etching: the Si–Ge bond of Si(GeH₃)(OH)₂–GeH₃, attacked in water by OH⁻ with N(CH₃)₄⁺, with 3 further water molecules", "context": "The cluster is a free molecule that stands for one site of SiGe, with no lattice to hold it. The etchant is met in concentrated TMAH. Clusters and etchants are crossed systematically, so this needn't be a workable etch, and one step's rate isn't a film's etch rate.", "cluster_smiles": "O[Si:1](O)([GeH3])[GeH3:2]", "etchant_smiles": "[OH-:3].C[N+](C)(C)C", "numbered_atoms": "1 is the centre, 2 leaves it, and 3 or an atom like it attacks. Protons on N, O, S and halogens are free to move, so the names are of the starting forms.", "total_charge": 0, "method": {"search": "A learned potential (OrbMol-v2), with a correction for the solvent that we fitted to DFT, searched at random for the complexes, intermediates and saddles, with protons passing directly or by way of the other molecules. It kept only paths on which the named etchant breaks the named bond, though a water may bind the centre too, and which leave the cluster's other bonds whole. So an attack by another of the molecules, on another bond or on a capping group may be faster. Most of that search ran on a quicker network that we taught to copy the potential, which then refined the lowest. All structures are closed shells, so no path by way of radicals, or of the solid's own electrons and holes, was searched.", "structures_and_vibrations": "B3LYP-D4 in PySCF, in a C-PCM continuum of water with SMD's radii (but at least 2 Å for metals), then converged the lowest candidates, followed each saddle downhill to both its ends by relaxations in short steps, and gave the vibrations, by differences of its forces. Its basis is def2-SVP on H to F, and def2-TZVP on heavier atoms without the main groups' f functions, with diffuse functions on N, chalcogens and halogens. Every structure, vibration and energy here is from DFT or beyond. ", "energies": "Final energies are single points by PySCF, in the def2-TZVPD basis with density fitting, in SMD's continuum of water at 25 °C, with SMD18's radii for Br and I and at least 2 Å for each metal. Elements past Kr have def2's scalar-relativistic core potentials, and there is no other relativity, no spin–orbit coupling and no counterpoise correction. The second continuum is C-PCM, with 1.2 times the van der Waals radii (1.32 Å for H, and at least 2.4 Å for metals) and no surface tensions. The values in a vacuum are on the same structures. There most ions with two or more negative charges don't bind their last electrons, which only the basis holds in. CCSD(T) is a composite estimate of its basis limit in a vacuum, with ωB97M-V's solvation energy added: Hartree–Fock in quadruple zeta, MP2's correlation extrapolated from triple and quadruple zeta (both by PySCF), and Psi4's DLPNO-CCSD(T) less its local MP2 in triple zeta, with its normal cut-offs, but for a tight one on pairs and looser ones on triples. The bases are jun-cc-pV(n+d)Z for H, B to F and Al to Cl, cc-pwCVnZ for the d block, and aug-cc-pwCVnZ less its highest diffuse shell for the heavier p block, with core potentials from Cu on. The d block's outer cores and the heavier p block's d shells are correlated, and other cores are frozen. On 14 small reactions of ours, the local approximation was 0.014 eV (0.6% of their mean size) from canonical CCSD(T) on average, and at most 0.04 eV (3%), and bound every complex a little too weakly.", "charges_and_bond_orders": "Charges, Wiberg's bond orders (both in intrinsic atomic orbitals) and frontier levels are ωB97M-V's in SMD. Atoms are numbered by their lines in that point's own structure, and angles are in degrees.", "free_energies": "A free energy adds to each method's energy the zero-point and thermal terms of a rigid rotor and harmonic oscillator, with Grimme's free-rotor entropy for soft modes, at 1 mol/L. Each state is the lowest arrangement that was found for it, with no symmetry number or entropy of conformers, so values are for one bond. Changes of conformer and of hydrogen bonds, the moves of protons away from an intermediate's centre or within the reactants' and products' complexes, and a metal's uptake of water are all taken to be fast.", "barriers_and_rates": "The barrier is the largest rise in free energy along the path, from the separate reactants, their complex, or any intermediate that is reached before that rise's top. B3LYP-D4, with estimated thermal terms, judges which minima off the path are so reached. But where such a minimum seemed deep enough to raise the barrier, and its way in lay within about 30 kJ/mol of that top, ωB97M-V at 25 °C settles it for all methods. Every method's barrier is along the path that is lowest by ωB97M-V, which needn't be its own lowest. Rates are Eyring's, with no tunnelling or recrossing. The continuum is that of pure water at 25 °C at every temperature, which is a rough stand-in for a hot or concentrated bath, and its own entropy is counted in the energy. Bringing molecules together costs a gas's entropy here, so a barrier from the separate reactants probably grows too fast with temperature, by roughly 15 kJ/mol in 100 K, and these rates give no reliable activation energy."}, "known_errors": "These calculations missed their check against measurements, in every method. On 31 measured rates of molecules in water, ωB97M-V's barriers are 13 kJ/mol (17%) off on average, which is over a hundredfold in rate. It orders 49 of 53 clearly different pairs of molecules' rates rightly, but its differences are about as far off as the measured ones are large. Against 19 etch rates of Si, Ge and their compounds, each taken as one site's barrier, it's 27 kJ/mol (30%) off, and orders only 16 of 21 clear pairs rightly, so it doesn't predict selectivities. Its 22 activation energies are 30 kJ/mol (51%) too low on average. No molecule tested an oxidation, fluoride's attack on Si, or any bond of Si or Ge but Si–O, and nothing tested HfO₂, ZrO₂, a low-k film or any III–V compound but AlN. For bonds of Ge, ωB97M-V rightly makes SiGe slower than Si in TMAH, but with a barrier 40 kJ/mol (46%) too high. That of Ge in H₂O₂ is 57 (83%) too high, which wrongly makes it slower than Si there, though it really etches far faster. Water's own path also runs in such a bath, so a barrier above water's doesn't mean that this etchant slows the step. In our own tests, three new searches in place of the one, with an earlier and less thorough way of following them up, moved 102 barriers by 4 kJ/mol (6%) on average, 13 of them by over 10, and by at most 26. Converging and vibrating the structures again in a triple-zeta basis on every atom moved 21 smaller cases' barriers by 1.2 kJ/mol (1.4%) on average, and by at most 4. The forces leave out the grid's response. Adding it, on a finer grid, moved 34 structures' free energies by 0.3 kJ/mol on average (0.4% of a typical barrier), and by at most 3.", "separate_reactants": {"about": "The zero of every level is the cluster alone at 1 mol/L, and the etchant together with its waters at 1 mol/L, each in the continuum. That leaves out the coming together of C₄H₁₂N⁺ and OH⁻ from a dilute bath, whose free energy is +6 kJ/mol by ωB97M-V at 1 mol/L, from three waters round each.", "cluster": {"centre": "Si2", "centre's_charge": 1.14, "centre's_neighbours": [{"atoms": "Si2–Ge5", "group": "GeH₃, which leaves", "length_ang": 2.399, "bond_order": 0.91, "charge": 0.15}, {"atoms": "Si2–O1", "group": "OH", "length_ang": 1.664, "bond_order": 0.75, "charge": -0.91, "hydrogen_bonds_accepted": 0, "angle_from_the_leaving_atom": 110}, {"atoms": "Si2–O3", "group": "OH", "length_ang": 1.664, "bond_order": 0.75, "charge": -0.91, "hydrogen_bonds_accepted": 0, "angle_from_the_leaving_atom": 110}, {"atoms": "Si2–Ge4", "group": "GeH₃", "length_ang": 2.386, "bond_order": 0.94, "charge": 0.19, "angle_from_the_leaving_atom": 115}], "highest_filled_eV": -9.09, "lowest_empty_eV": 0.843}, "etchant_with_its_waters": {"molecules": "C₄H₁₂N⁺ + OH⁻ + 3 H₂O", "highest_filled_eV": -9.823}}, "mechanism": "associative: the centre takes a new group, and the bond breaks afterwards", "lowest_path_found": [{"point": "the reactants' complex", "molecules": "Ge₂SiH₇O₂⁻ + C₄H₁₂N⁺ + 4 H₂O", "free_energy_at_25_C_kJ_per_mol": {"ωB97M-V": -21.2, "PBE0-D3(BJ)": -24.1, "r²SCAN-D4": -26.5, "LC-ωPBE-D3(BJ)": -17.1, "ωB97M-V in C-PCM": -36.7}, "energy_without_thermal_terms_by_ωB97M-V_kJ_per_mol": -89.1, "centre": "Si2", "centre's_charge": 1.17, "centre's_neighbours": [{"atoms": "Si2–Ge5", "group": "GeH₃, which leaves", "length_ang": 2.415, "bond_order": 0.86, "charge": 0.08}, {"atoms": "Si2–O1", "group": "OH", "length_ang": 1.673, "bond_order": 0.72, "charge": -0.94, "hydrogen_bonds_accepted": 0, "angle_from_the_leaving_atom": 107}, {"atoms": "Si2–O3", "group": "O", "length_ang": 1.599, "bond_order": 0.94, "charge": -1.04, "hydrogen_bonds_accepted": 2, "angle_from_the_leaving_atom": 110}, {"atoms": "Si2–Ge4", "group": "GeH₃", "length_ang": 2.402, "bond_order": 0.89, "charge": 0.13, "angle_from_the_leaving_atom": 109}], "imaginary_modes_counted_as_real_per_cm": ["5i"]}, {"point": "saddle 1", "what": "Between the two ends of its descents, Si2–O6 forms.", "unstable_mode_per_cm": "158i", "that_mode_mostly_changes": ["Si2–O6"], "free_energy_at_25_C_kJ_per_mol": {"ωB97M-V": 29.2, "PBE0-D3(BJ)": 33.2, "r²SCAN-D4": 26.0, "LC-ωPBE-D3(BJ)": 37.4, "ωB97M-V in C-PCM": 16.8}, "energy_without_thermal_terms_by_ωB97M-V_kJ_per_mol": -47.4, "centre": "Si2", "centre's_charge": 1.19, "centre's_neighbours": [{"atoms": "Si2–Ge5", "group": "GeH₃, which leaves", "length_ang": 2.424, "bond_order": 0.85, "charge": 0.1}, {"atoms": "Si2–O1", "group": "OH", "length_ang": 1.672, "bond_order": 0.73, "charge": -0.91, "hydrogen_bonds_accepted": 0, "angle_from_the_leaving_atom": 98}, {"atoms": "Si2–O3", "group": "OH", "length_ang": 1.651, "bond_order": 0.77, "charge": -0.91, "hydrogen_bonds_accepted": 0, "angle_from_the_leaving_atom": 98}, {"atoms": "Si2–Ge4", "group": "GeH₃", "length_ang": 2.395, "bond_order": 0.88, "charge": 0.13, "angle_from_the_leaving_atom": 104}, {"atoms": "Si2–O6", "group": "OH", "length_ang": 2.453, "bond_order": 0.17, "charge": -0.9, "hydrogen_bonds_accepted": 2, "angle_from_the_leaving_atom": 176}], "other_imaginary_modes_counted_as_real_per_cm": ["18i"]}, {"point": "intermediate 1", "what": "an adduct", "molecules": "Ge₂SiH₉O₃⁻ + C₄H₁₂N⁺ + 3 H₂O", "free_energy_at_25_C_kJ_per_mol": {"ωB97M-V": -13.4, "PBE0-D3(BJ)": -6.6, "r²SCAN-D4": -9.1, "LC-ωPBE-D3(BJ)": -0.2, "ωB97M-V in C-PCM": -22.7}, "energy_without_thermal_terms_by_ωB97M-V_kJ_per_mol": -85.2, "centre": "Si2", "centre's_charge": 1.33, "centre's_neighbours": [{"atoms": "Si2–Ge5", "group": "GeH₃, which leaves", "length_ang": 2.606, "bond_order": 0.64, "charge": -0.08}, {"atoms": "Si2–O1", "group": "OH", "length_ang": 1.696, "bond_order": 0.69, "charge": -0.92, "hydrogen_bonds_accepted": 0, "angle_from_the_leaving_atom": 85}, {"atoms": "Si2–O3", "group": "OH", "length_ang": 1.705, "bond_order": 0.66, "charge": -0.86, "hydrogen_bonds_accepted": 1, "angle_from_the_leaving_atom": 91}, {"atoms": "Si2–Ge4", "group": "GeH₃", "length_ang": 2.419, "bond_order": 0.84, "charge": 0.09, "angle_from_the_leaving_atom": 88}, {"atoms": "Si2–O12", "group": "OH", "length_ang": 1.764, "bond_order": 0.56, "charge": -0.9, "hydrogen_bonds_accepted": 1, "angle_from_the_leaving_atom": 178}], "imaginary_modes_counted_as_real_per_cm": ["2i"]}, {"point": "saddle 2", "what": "Between the two ends of its descents, Si2–Ge5 breaks.", "unstable_mode_per_cm": "90i", "that_mode_mostly_changes": ["Si2–Ge5"], "free_energy_at_25_C_kJ_per_mol": {"ωB97M-V": -10.5, "PBE0-D3(BJ)": -0.7, "r²SCAN-D4": -2.5, "LC-ωPBE-D3(BJ)": 9.8, "ωB97M-V in C-PCM": -21.5}, "energy_without_thermal_terms_by_ωB97M-V_kJ_per_mol": -79.6, "centre": "Si2", "centre's_charge": 1.44, "centre's_neighbours": [{"atoms": "Si2–Ge5", "group": "GeH₃, which leaves", "length_ang": 2.997, "bond_order": 0.34, "charge": -0.28}, {"atoms": "Si2–O1", "group": "OH", "length_ang": 1.712, "bond_order": 0.64, "charge": -0.89, "hydrogen_bonds_accepted": 1, "angle_from_the_leaving_atom": 178}, {"atoms": "Si2–O3", "group": "OH", "length_ang": 1.672, "bond_order": 0.72, "charge": -0.91, "hydrogen_bonds_accepted": 0, "angle_from_the_leaving_atom": 81}, {"atoms": "Si2–Ge4", "group": "GeH₃", "length_ang": 2.379, "bond_order": 0.9, "charge": 0.14, "angle_from_the_leaving_atom": 81}, {"atoms": "Si2–O13", "group": "OH", "length_ang": 1.678, "bond_order": 0.69, "charge": -0.86, "hydrogen_bonds_accepted": 1, "angle_from_the_leaving_atom": 83}], "other_imaginary_modes_counted_as_real_per_cm": ["10i"]}, {"point": "intermediate 2", "what": "an intermediate with the bond broken and a new group on the centre", "molecules": "GeSiH₆O₃ + C₄H₁₂N⁺ + GeH₃⁻ + 3 H₂O", "free_energy_at_25_C_kJ_per_mol": {"ωB97M-V": -53.8, "PBE0-D3(BJ)": -46.2, "r²SCAN-D4": -51.4, "LC-ωPBE-D3(BJ)": -30.3, "ωB97M-V in C-PCM": -67.2}, "energy_without_thermal_terms_by_ωB97M-V_kJ_per_mol": -119.8, "centre": "Si2", "centre's_charge": 1.56, "centre's_neighbours": [{"atoms": "Si2–Ge5", "group": "GeH₃, which leaves", "length_ang": 4.443, "bond_order": 0, "charge": -0.38}, {"atoms": "Si2–O1", "group": "OH", "length_ang": 1.633, "bond_order": 0.8, "charge": -0.93, "hydrogen_bonds_accepted": 0, "angle_from_the_leaving_atom": 162}, {"atoms": "Si2–O3", "group": "OH", "length_ang": 1.651, "bond_order": 0.73, "charge": -0.91, "hydrogen_bonds_accepted": 0, "angle_from_the_leaving_atom": 55}, {"atoms": "Si2–Ge4", "group": "GeH₃", "length_ang": 2.383, "bond_order": 0.89, "charge": 0.13, "angle_from_the_leaving_atom": 80}, {"atoms": "Si2–O6", "group": "OH", "length_ang": 1.65, "bond_order": 0.73, "charge": -0.91, "hydrogen_bonds_accepted": 1, "angle_from_the_leaving_atom": 82}], "imaginary_modes_counted_as_real_per_cm": ["15i"]}, {"point": "saddle 3", "what": "Between the two ends of its descents, H38 moves from O13 to Ge5.", "unstable_mode_per_cm": "1422i", "that_mode_mostly_changes": ["O13–H38", "Ge5–H38"], "free_energy_at_25_C_kJ_per_mol": {"ωB97M-V": -37.4, "PBE0-D3(BJ)": -36.0, "r²SCAN-D4": -47.7, "LC-ωPBE-D3(BJ)": -24.3, "ωB97M-V in C-PCM": -50.6}, "energy_without_thermal_terms_by_ωB97M-V_kJ_per_mol": -91.5, "centre": "Si2", "centre's_charge": 1.58, "centre's_neighbours": [{"atoms": "Si2–Ge5", "group": "GeH₃, which leaves", "length_ang": 4.167, "bond_order": 0, "charge": -0.11}, {"atoms": "Si2–O1", "group": "OH", "length_ang": 1.645, "bond_order": 0.76, "charge": -0.94, "hydrogen_bonds_accepted": 0, "angle_from_the_leaving_atom": 153}, {"atoms": "Si2–O3", "group": "OH", "length_ang": 1.666, "bond_order": 0.71, "charge": -0.92, "hydrogen_bonds_accepted": 0, "angle_from_the_leaving_atom": 91}, {"atoms": "Si2–Ge4", "group": "GeH₃", "length_ang": 2.395, "bond_order": 0.84, "charge": 0.07, "angle_from_the_leaving_atom": 89}, {"atoms": "Si2–O13", "group": "OH", "length_ang": 1.613, "bond_order": 0.84, "charge": -0.99, "hydrogen_bonds_accepted": 1, "angle_from_the_leaving_atom": 40}], "other_changing_bonds": [{"atoms": "Ge5–H38", "length_ang": 1.823, "bond_order": 0.58}, {"atoms": "O13–H38", "length_ang": 1.276, "bond_order": 0.35}]}, {"point": "the products' complex", "molecules": "GeSiH₅O₃⁻ + C₄H₁₂N⁺ + GeH₄ + 3 H₂O", "free_energy_at_25_C_kJ_per_mol": {"ωB97M-V": -118.3, "PBE0-D3(BJ)": -103.2, "r²SCAN-D4": -114.2, "LC-ωPBE-D3(BJ)": -108.6, "ωB97M-V in C-PCM": -116.4}, "energy_without_thermal_terms_by_ωB97M-V_kJ_per_mol": -178.7, "centre": "Si2", "centre's_charge": 1.57, "centre's_neighbours": [{"atoms": "Si2–Ge5", "group": "GeH₄, which leaves", "length_ang": 4.764, "bond_order": 0, "charge": 0.4}, {"atoms": "Si2–O1", "group": "OH", "length_ang": 1.66, "bond_order": 0.72, "charge": -0.95, "hydrogen_bonds_accepted": 0}, {"atoms": "Si2–O3", "group": "OH", "length_ang": 1.671, "bond_order": 0.7, "charge": -0.92, "hydrogen_bonds_accepted": 0}, {"atoms": "Si2–Ge4", "group": "GeH₃", "length_ang": 2.401, "bond_order": 0.82, "charge": 0.04}, {"atoms": "Si2–O6", "group": "O", "length_ang": 1.589, "bond_order": 0.96, "charge": -1.07, "hydrogen_bonds_accepted": 2}], "imaginary_modes_counted_as_real_per_cm": ["21i"]}], "barrier": {"at_25_C_kJ_per_mol": {"ωB97M-V": 50.4, "PBE0-D3(BJ)": 57.3, "r²SCAN-D4": 52.5, "LC-ωPBE-D3(BJ)": 54.4, "ωB97M-V in C-PCM": 53.4}, "range_over_the_methods_kJ_per_mol": 6.9, "that_range_as_percent_of_ωB97M-V's_barrier": 14, "by_ωB97M-V_it_runs": "from the reactants' complex to saddle 1", "its_parts_by_ωB97M-V_kJ_per_mol": {"energy_in_a_vacuum": 43.2, "the_continuum": -1.5, "zero_point_energy": -0.5, "thermal_enthalpy": -4.6, "minus_T_times_entropy": 13.8}, "the_same_rise_by_the_structures'_B3LYP-D4_kJ_per_mol": 68.1}, "rates": [{"celsius": 25, "barrier_by_ωB97M-V_kJ_per_mol": 50.4, "log10_of_the_rate_per_second_with_1_mol_per_L_of_etchant_with_its_parts_together": {"ωB97M-V": 4.0, "PBE0-D3(BJ)": 2.8, "r²SCAN-D4": 3.6, "LC-ωPBE-D3(BJ)": 3.3, "ωB97M-V in C-PCM": 3.4}}, {"celsius": 80, "barrier_by_ωB97M-V_kJ_per_mol": 52.4, "log10_of_the_rate_per_second_with_1_mol_per_L_of_etchant_with_its_parts_together": {"ωB97M-V": 5.1, "PBE0-D3(BJ)": 4.1, "r²SCAN-D4": 4.8, "LC-ωPBE-D3(BJ)": 4.5, "ωB97M-V in C-PCM": 4.7}}], "net_reaction": {"about": "That bond's reaction with the neutral reagent, between separate molecules in the continuum with no explicit water, each at 1 mol/L but for water, which is pure. Against eight measured equilibria, ωB97M-V's net reactions are 28 kJ/mol (109%) too favourable for the four in which HF replaces a borate's OH, and 6 (47%) off on average for the rest.", "smiles": "O + O[Si](O)([GeH3])[GeH3] >> O[Si](O)(O)[GeH3] + [GeH4]", "free_energy_at_25_C_kJ_per_mol": {"ωB97M-V": -110.1, "PBE0-D3(BJ)": -94.5, "r²SCAN-D4": -108.8, "LC-ωPBE-D3(BJ)": -100.9, "CCSD(T)": -106.2, "ωB97M-V in C-PCM": -114.1}, "energy_without_thermal_terms_by_ωB97M-V_kJ_per_mol": -93.9}, "starts_in_the_search": 8550, "series": ["Si–GeH₃, with OH or GeH₃ on the centre, in which what changes is the number of GeH₃ groups on the centre", "Si(GeH₃)–GeH₃, with H or OH on the centre, in which what changes is the number of OH groups on the centre", "Si(GeH₃)–GeH₃, with OH or F on the centre, in which what changes is the number of F groups on the centre", "M(OH)₂ with two M′H₃ groups, one of which leaves, in which what changes is the elements M and M′", "Si(GeH₃)(OH)₂–GeH₃ with each etchant"], "structures_ang": {"the separate cluster": ["O -1.335 -1.035 1.150", "Si -0.541 0.064 0.185", "O -1.574 1.255 -0.349", "Ge 1.015 1.164 1.622", "Ge 0.428 -1.064 -1.697", "H -1.884 -1.717 0.731", "H -2.167 1.060 -1.092", "H 0.290 1.842 2.804", "H 2.030 0.153 2.190", "H 1.793 2.245 0.845", "H 1.190 -0.071 -2.600", "H 1.421 -2.152 -1.238", "H -0.665 -1.744 -2.552"], "the reactants' complex": ["O -0.147 3.790 0.356", "Si 0.341 2.357 -0.356", "O 0.351 1.114 0.649", "Ge 2.534 2.814 -1.225", "Ge -1.168 1.939 -2.195", "O 2.234 0.260 2.222", "C 0.396 -2.591 0.692", "N 0.038 -2.428 -0.755", "C 1.097 -1.619 -1.444", "C -1.281 -1.723 -0.864", "C -0.061 -3.776 -1.401", "O -2.497 3.262 1.713", "O 0.117 -0.490 3.936", "O -1.731 0.644 2.089", "H -1.007 3.715 0.840", "H 1.551 0.643 1.581", "H 2.568 3.979 -2.244", "H 3.103 1.576 -1.961", "H 3.555 3.169 -0.114", "H -2.577 1.499 -1.715", "H -1.393 3.185 -3.092", "H -0.675 0.819 -3.144", "H 2.721 1.024 2.563", "H 0.464 -1.599 1.149", "H -0.388 -3.183 1.179", "H 1.361 -3.108 0.755", "H 1.150 -0.638 -0.959", "H 2.052 -2.149 -1.351", "H 0.818 -1.510 -2.499", "H -1.529 -1.610 -1.926", "H -2.041 -2.327 -0.354", "H -1.188 -0.741 -0.389", "H -0.325 -3.637 -2.456", "H -0.837 -4.354 -0.885", "H 0.911 -4.276 -1.313", "H -3.266 3.302 1.125", "H -2.348 2.297 1.875", "H -0.615 -0.144 3.381", "H 0.919 -0.260 3.415", "H -0.926 0.791 1.478", "H -2.278 -0.018 1.640"], "saddle 1": ["O -1.726 0.744 3.450", "Si -1.026 0.855 1.935", "O 0.322 -0.058 1.662", "Ge -2.507 1.213 0.087", "Ge 0.057 3.002 2.243", "O -2.209 -1.289 1.783", "C 2.801 0.358 -1.093", "N 1.701 0.448 -2.108", "C 2.288 0.424 -3.486", "C 0.772 -0.716 -1.938", "C 0.942 1.725 -1.908", "O -1.765 -2.640 -0.369", "O 0.590 -2.749 1.089", "O -1.031 -2.985 3.346", "H -2.208 -0.098 3.522", "H 0.291 -1.017 1.429", "H -2.257 0.254 -1.097", "H -3.988 1.042 0.506", "H -2.386 2.651 -0.491", "H 0.827 3.486 0.985", "H -0.939 4.150 2.567", "H 1.101 3.036 3.394", "H -3.165 -1.172 1.882", "H 2.351 0.361 -0.094", "H 3.462 1.223 -1.219", "H 3.353 -0.574 -1.261", "H 2.830 -0.519 -3.617", "H 1.471 0.500 -4.214", "H 2.970 1.276 -3.589", "H 1.344 -1.641 -2.072", "H -0.021 -0.642 -2.692", "H 0.344 -0.673 -0.932", "H 0.549 1.739 -0.886", "H 0.121 1.761 -2.634", "H 1.628 2.566 -2.060", "H -1.998 -2.074 0.453", "H -1.758 -2.014 -1.108", "H 0.145 -3.012 1.928", "H -0.135 -2.815 0.424", "H -1.579 -2.334 2.781", "H -1.563 -3.792 3.400"], "intermediate 1": ["O 0.081 4.029 1.155", "Si 0.039 2.485 0.455", "O -0.286 1.168 1.488", "Ge 0.199 2.256 -1.948", "Ge -2.510 2.948 0.171", "O 3.361 0.403 -0.615", "C 0.429 -1.490 -1.052", "N -0.825 -2.168 -0.589", "C -1.048 -3.414 -1.393", "C -0.692 -2.524 0.861", "C -1.989 -1.241 -0.770", "O 1.774 2.211 0.613", "O 1.325 -0.342 3.068", "O 3.197 -1.557 1.380", "H 0.983 4.341 1.333", "H -1.219 1.013 1.689", "H 1.475 1.613 -2.560", "H -0.996 1.449 -2.516", "H 0.082 3.657 -2.610", "H -3.299 3.470 1.429", "H -3.456 1.792 -0.320", "H -2.841 4.069 -0.878", "H 2.952 0.173 -1.462", "H 0.581 -0.594 -0.442", "H 0.310 -1.218 -2.106", "H 1.268 -2.183 -0.924", "H -1.970 -3.894 -1.043", "H -1.139 -3.134 -2.449", "H -0.190 -4.080 -1.246", "H -1.613 -3.025 1.182", "H -0.537 -1.602 1.432", "H 0.169 -3.192 0.978", "H -2.897 -1.749 -0.423", "H -1.808 -0.336 -0.182", "H -2.073 -0.990 -1.834", "H 2.745 1.075 -0.217", "H 2.089 2.141 1.528", "H 1.752 0.262 3.693", "H 0.757 0.236 2.499", "H 3.274 -0.916 0.638", "H 2.544 -1.140 1.986"], "saddle 2": ["O -0.278 2.643 1.504", "Si -0.367 1.099 2.240", "O -1.130 1.478 3.679", "Ge 1.970 0.664 2.321", "Ge -0.468 -1.650 3.431", "O -2.741 1.608 -0.972", "C 0.994 -0.250 -1.537", "N 0.393 -1.609 -1.735", "C -1.066 -1.464 -2.051", "C 0.556 -2.418 -0.484", "C 1.085 -2.301 -2.870", "O -0.797 2.814 -2.590", "O -1.381 0.419 1.090", "O 1.280 3.075 -0.716", "H -1.123 3.043 1.243", "H -1.256 2.431 3.815", "H 2.887 1.834 1.863", "H 2.364 0.327 3.778", "H 2.336 -0.561 1.461", "H 0.605 -2.799 3.192", "H -1.761 -2.549 3.176", "H -0.491 -1.723 5.019", "H -3.328 2.265 -0.569", "H 2.056 -0.370 -1.292", "H 0.875 0.322 -2.464", "H 0.466 0.245 -0.717", "H -1.167 -0.861 -2.960", "H -1.489 -2.464 -2.204", "H -1.554 -0.965 -1.207", "H 0.106 -3.405 -0.647", "H 0.051 -1.899 0.338", "H 1.626 -2.515 -0.268", "H 0.634 -3.291 -3.001", "H 0.955 -1.698 -3.777", "H 2.149 -2.395 -2.623", "H -0.041 2.940 -1.975", "H -1.491 2.398 -2.031", "H -2.267 1.192 -0.212", "H -1.625 -0.503 1.261", "H 1.666 3.959 -0.628", "H 0.766 2.936 0.117"], "intermediate 2": ["O 2.050 -2.793 0.738", "Si 0.474 -2.373 0.652", "O 0.213 -1.813 -0.879", "Ge -0.892 -4.276 1.090", "Ge -3.406 -0.863 -0.896", "O 0.213 -1.193 1.774", "C -0.416 1.681 -2.342", "N 0.292 2.182 -1.119", "C -0.547 1.901 0.091", "C 1.612 1.484 -0.984", "C 0.517 3.659 -1.241", "O -2.272 -0.377 2.231", "O 2.153 0.615 2.457", "O 3.831 -0.775 0.800", "H 2.739 -2.071 0.717", "H -0.703 -1.587 -1.147", "H -2.383 -3.909 0.935", "H -0.590 -5.430 0.110", "H -0.686 -4.809 2.524", "H -4.455 -1.933 -1.461", "H -3.831 0.291 -1.921", "H -2.215 -1.391 -1.843", "H -0.723 -0.888 1.959", "H 0.206 1.899 -3.218", "H -1.381 2.195 -2.420", "H -0.569 0.602 -2.238", "H -0.711 0.821 0.157", "H -0.011 2.259 0.978", "H -1.503 2.425 -0.019", "H 2.117 1.864 -0.089", "H 2.209 1.694 -1.880", "H 1.426 0.409 -0.889", "H 1.135 3.844 -2.127", "H 1.029 4.009 -0.337", "H -0.457 4.152 -1.344", "H -2.710 -0.510 1.341", "H -2.740 -0.984 2.827", "H 2.373 0.477 3.391", "H 1.408 -0.007 2.274", "H 3.889 -0.305 -0.046", "H 3.316 -0.174 1.396"], "saddle 3": ["O -3.448 -0.850 0.697", "Si -2.395 -1.506 -0.383", "O -3.429 -2.364 -1.367", "Ge -0.936 -3.033 0.747", "Ge 0.393 -1.238 -3.469", "O -1.787 2.225 -0.977", "C 3.236 1.086 1.249", "N 2.038 0.652 0.461", "C 2.206 -0.777 0.041", "C 0.806 0.783 1.304", "C 1.900 1.516 -0.757", "O -1.996 2.888 1.646", "O -1.547 -0.405 -1.201", "O -2.384 0.458 2.798", "H -3.058 -0.381 1.483", "H -1.724 1.230 -1.068", "H 0.157 -3.600 -0.190", "H -1.694 -4.251 1.330", "H -0.198 -2.369 1.933", "H -0.211 -1.740 -4.836", "H 1.387 -2.420 -3.159", "H 1.411 -0.159 -3.999", "H -3.067 -2.677 -2.210", "H 3.098 2.133 1.545", "H 3.319 0.446 2.136", "H 4.126 0.981 0.617", "H 2.309 -1.394 0.941", "H 3.103 -0.853 -0.584", "H 1.319 -1.078 -0.526", "H -0.056 0.469 0.708", "H 0.701 1.832 1.604", "H 0.916 0.141 2.185", "H 1.769 2.555 -0.433", "H 2.810 1.413 -1.361", "H 1.027 1.178 -1.325", "H -2.586 2.475 -1.464", "H -1.155 3.303 1.889", "H -0.752 -0.761 -2.133", "H -1.906 2.669 0.680", "H -2.177 1.356 2.429", "H -1.525 0.068 3.020"], "the products' complex": ["O 3.264 1.603 -1.867", "Si 1.778 0.866 -1.809", "O 1.330 0.989 -3.414", "Ge 2.149 -1.453 -1.310", "Ge -2.079 -1.500 -3.297", "O 0.750 1.523 -0.791", "C 0.207 -0.793 2.078", "N -1.267 -0.631 1.858", "C -2.015 -1.455 2.861", "C -1.643 0.811 2.017", "C -1.618 -1.089 0.474", "O -1.658 2.292 -1.544", "O 1.620 2.565 1.434", "O 4.196 2.205 0.651", "H 3.666 1.812 -0.987", "H 0.484 0.577 -3.648", "H 0.859 -2.304 -1.244", "H 3.064 -2.155 -2.349", "H 2.851 -1.648 0.059", "H -1.962 -2.623 -2.255", "H -2.901 -1.992 -4.502", "H -0.674 -1.097 -3.774", "H -0.742 1.984 -1.271", "H 0.736 -0.186 1.335", "H 0.463 -1.852 1.957", "H 0.447 -0.453 3.092", "H -1.728 -2.505 2.733", "H -1.749 -1.107 3.867", "H -3.090 -1.328 2.685", "H -2.724 0.907 1.858", "H -1.094 1.397 1.273", "H -1.375 1.131 3.031", "H -1.056 -0.483 -0.245", "H -2.696 -0.957 0.326", "H -1.343 -2.145 0.377", "H -2.090 1.492 -1.880", "H -2.785 -0.288 -2.667", "H 1.318 1.999 2.158", "H 1.246 2.143 0.591", "H 4.567 1.420 1.084", "H 3.298 2.326 1.058"]}, "run_times": ["search by a learned potential (OrbMol-v2) plus a model of solvation (41 atoms): 1,212 s on 32 vCPUs (AMD EPYC).", "convergence of saddles, with the descents to their ends, by B3LYP-D4 in C-PCM water, in PySCF, 3 runs (41 atoms): 1,745 to 2,132 s each on 16 vCPUs (AMD EPYC, Intel Xeon).", "relaxation of the lowest candidates by B3LYP-D4 in C-PCM water, in PySCF, 5 runs (41 atoms): 95 to 1,462 s each on 16 vCPUs (AMD EPYC, Intel Xeon).", "vibrations by B3LYP-D4 in C-PCM water, in PySCF, 14 runs (41 atoms): 897 to 1,433 s each on 32 vCPUs (AMD EPYC, Intel Xeon).", "search by a learned potential (OrbMol-v2) plus a model of solvation, 3 runs (11 to 28 atoms): 26 to 2,044 s each on 16 vCPUs (AMD EPYC, Intel Xeon).", "relaxation of the lowest candidates by B3LYP-D4 in C-PCM water, in PySCF, 4 runs (3 to 13 atoms): 17 to 197 s each on 4 vCPUs (AMD EPYC).", "vibrations by B3LYP-D4 in C-PCM water, in PySCF, 2 runs (13 to 28 atoms): 135 to 659 s each on 16 vCPUs (AMD EPYC).", "relaxation of the lowest candidates by B3LYP-D4 in C-PCM water, in PySCF (28 atoms): 419 s on 8 vCPUs (AMD EPYC).", "search by a learned potential (OrbMol-v2) plus a model of solvation, 2 runs (3 to 5 atoms): 10 to 15 s each on 4 vCPUs (AMD EPYC).", "vibrations by B3LYP-D4 in C-PCM water, in PySCF, 3 runs (3 to 11 atoms): 7 to 237 s each on 4 vCPUs (AMD EPYC, Intel Xeon).", "def2-TZVPD single points in PySCF, in four functionals in SMD water, and in ωB97M-V also in C-PCM and a vacuum, 7 runs (41 atoms): 1,642 to 2,840 s each on 8 vCPUs (AMD EPYC).", "def2-TZVPD single points in PySCF, in four functionals in SMD water, and in ωB97M-V also in C-PCM and a vacuum, 5 runs (3 to 28 atoms): 18 to 758 s each on 4 vCPUs (AMD EPYC)."]}